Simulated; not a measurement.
{"formula": "CsBeF3", "space_group": "Pnma", "property": "electronic permittivity and Born charges", "method": {"name": "HSE06 perturbation theory, with the ions held, on the structure from r²SCAN", "program": "dft", "known_error": "In our tests of HSE06 on 19 crystals without moments, the electronic permittivity was typically 2% from the measured one, and at worst 35% too low."}, "notes": ["The indices and the reflectance, at normal incidence, hold well below the gap and above the vibrations, and the polarisability is by Clausius and Mossotti's relation. A single permittivity is a mean over directions, and the single index and the reflectance follow from the mean electronic permittivity. The principal indices are listed lowest first, and the birefringence is their spread.", "Tensors have x along a and y in the plane of a and b, and a Born tensor is that of the atom at its site's listed position, with a row for each direction of the field. An element's sites are numbered in the structure's order.", "The structure's stability wasn't tested in HSE06.", "The remaining notes are on the crystal's structure and ground state.", "The gap of a halide in r²SCAN is typically 25 to 35% too narrow, by our tests."], "values": {"electronic_permittivity": 1.94, "refractive_index": 1.39, "principal_refractive_indices": [1.391, 1.392, 1.394], "birefringence": 0.003, "reflectance_below_the_gap": 0.027, "electronic_polarisability_Å3_per_formula_unit": 5.19, "electronic_permittivity_tensor": [[1.94, 0, 0], [0, 1.94, 0], [0, 0, 1.94]], "born_charges_e": [{"site": "Cs", "mean": 1.29, "tensor": [[1.38, 0, 0], [0, 1.32, 0], [-0.01, 0, 1.18]]}, {"site": "Be", "mean": 1.81, "tensor": [[1.79, 0, 0.05], [0, 1.85, 0], [-0.05, 0, 1.8]]}, {"site": "F1", "mean": -1.01, "tensor": [[-1.25, 0, -0.36], [0, -0.77, 0], [-0.34, 0, -1.0]]}, {"site": "F2", "mean": -1.05, "tensor": [[-0.96, 0.06, -0.03], [0.07, -1.2, 0.12], [-0.05, 0.13, -0.99]]}]}, "structure": {"cell": {"a": 4.823, "b": 6.047, "c": 12.523}, "sites": [["Cs", "4c", 0.2337, 0.25, 0.105], ["Be", "4c", 0.319, 0.25, 0.8203], ["F", "4c", 0.1409, 0.25, 0.7135], ["F", "8d", 0.2368, 0.5392, 0.382]], "relaxed_in": "r²SCAN", "starting_structure": "a calculated one from the Materials Cloud three-dimensional crystals database, as copied in the data set Massive Atomic Diversity"}, "ground_state": {"method": "r²SCAN", "program": "dft", "energy_above_hull_meV_per_atom": 0, "magnetic_order": "none"}, "notes_on_the_results": {"notes": ["The remaining notes are on the crystal's structure and ground state.", "The crystal's relaxation began in space group P2_12_12_1 with 20 atoms in the primitive cell, and ended within 0.03 Å of the higher symmetry of space group Pnma."]}, "run_times": {"this_property": ["HSE06 single point (20 atoms, 8 k-points): 11 s on 16 vCPUs (AMD EPYC).", "HSE06 DFPT permittivity and Born charges with their ground state (20 atoms, 8 k-points, further k-points of its own for the field's response): 55 s on 16 vCPUs (AMD EPYC).", "Together these used 18 vCPU-minutes."]}}